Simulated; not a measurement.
{"formula": "MgIn8Ga6", "space_group": "R-3", "property": "optical response and colour of a metal", "method": {"name": "r²SCAN", "program": "dft", "known_error": "In our tests on 21 metals, its reflectance near 633 nm missed the measured one by 4 percentage points in the median, but by 19 to 28 in copper, TiN and AuAl₂, and in an earlier test by 38 in VN."}, "notes": ["The spectrum is that of independent particles, without local fields or spin–orbit coupling. The free electrons' damping isn't calculated, but taken as 0.1 eV. The transitions between bands are smeared by 0.1 eV, and their lifetimes, which would smooth peaks and dips, are left out.", "A reflectance is a flat surface's at normal incidence, and the colour is that of its mirror reflection in daylight. They and ε are means over polarisations. The film is free-standing and has that mean ε, and the sunlight is AM1.5G. The sphere is far smaller than the wavelength, and a value for a range is a mean over photon energy.", "The lowest plasmon is taken as the first energy at which ε₁ rises through zero with an ε₂ under 2, or under 5 if that zero is sharp. The strongest peak of energy loss can lie far higher. Over 8 eV ε₁ often grazes zero, so the plasmon can be many eV wide, and another zero could have counted. Its energy hasn't been tested against measurement."], "caution": "The crystal's structure or ground state is in some doubt; see the notes after the results.", "structure": {"cell": {"a": 7.559, "c": 21.914}, "sites": [["Mg", "3a", 0, 0, 0], ["In", "6c", 0, 0, 0.3335], ["In", "18f", -0.0019, 0.3342, 0.2084], ["Ga", "18f", 0.0002, 0.6647, 0.9301]], "relaxed_in": "r²SCAN", "starting_structure": "a calculated one from the Alexandria database"}, "values": {"unscreened_plasma_energy_of_free_electrons_eV": 5.73, "polarisation_of_plasmon_and_onset": "none, as they are those of the mean ε", "lowest_plasmon_eV": 11.9, "interband_onset_eV": null, "reflectance_percent": {"450 nm": 79, "550 nm": 80, "633 nm": 79, "650 nm": 79}, "permittivity_at_633_nm": {"ε1": -28, "ε2": 28}, "interband_ε2": {"0.5 eV": 121, "0.75 eV": 78, "1 eV": 65, "1.25 eV": 64, "1.5 eV": 45, "2 eV": 26, "3 eV": 9.8, "5 eV": 2.5}, "plasmonic_quality_−ε1/ε2_at_633_nm": 1.0, "colour_CIELAB": {"L*": 92, "a*": -1, "b*": 0, "C*": 1}, "sunlight_absorbed_by_an_opaque_piece_percent": 20, "daylight_through_a_10_nm_film_percent": 13, "width_of_hyperbolic_range_eV": 0.0, "absorption_of_a_small_sphere_in_water_um2_per_um3": {"400 to 700 nm": 7.6, "700 to 1350 nm": 2.1}, "mean_interband_ε2_from_800_to_2500_nm": 71}, "ground_state": {"method": "r²SCAN", "program": "dft", "energy_above_hull_meV_per_atom": 93, "magnetic_order": "none"}, "notes_on_the_results": {"notes": ["The free electrons' plasma energy is 5.73 eV (5.7 across c and 5.8 along c). With the transitions between bands, the lowest plasmon lies at 11.90 eV, where the mean ε₁ rises through zero and ε₂, with the free electrons' part, is 0.15.", "The mean ε₂ of the transitions between bands is already over 1 at 0.3 eV, the lowest energy that is looked at, so no onset is given. A clear window, in which it stays under 1 just above the plasmon, is looked for only where the plasmon lies under 5 eV.", "At 633 nm, by axis, ε is −22 + 32i across c and −39 + 20i along c. Depending on the polarisation, it reflects 75% across c and 87% along c, a contrast of 12 points.", "The absorption of a small sphere of it in water has no strong, clear peak between 0.5 and 5 eV, but rises to 96 μm² per μm³ by 5 eV. The sphere's plasmon needs ε₁ near −3.5 and a small ε₂.", "The remaining notes are on the crystal's structure and ground state.", "The crystal's relaxation moved far from the starting structure."]}, "run_times": {"this_property": ["r²SCAN single point with independent-particle optics (15 atoms, 196 k-points, 199 bands, k·p interpolation between the k-points): 52 s on 16 vCPUs (Intel Xeon)."]}}